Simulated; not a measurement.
{"formula": "Ni3V2O8", "space_group": "Cmce", "property": "relaxed structure and ground state", "method": {"name": "rev-vdW-DF2", "program": "VASP 6.6.1", "in_general": "The crystal is relaxed with density functional theory in VASP, a plane-wave PAW code, using rev-vdW-DF2, a nonlocal van der Waals functional, with spin. DFT starts from a learned potential's guess (PET-MAD or PET-OMat) where that lies near the starting structure, and from the starting structure too where the guess goes far. A few collinear magnetic orders are tried wherever a moment survives, and the relaxation keeps the starting symmetry unless such an order lowers it. All this is at 0 K, for perfectly ordered crystals, without zero-point energy, spin–orbit coupling or a Hubbard U. VASP gives the energies, forces and stresses, and our own optimiser moves the atoms and the cell, with the stress corrected for the finite cutoff.", "caveats": ["This functional's exchange is a GGA's, which makes a magnetic insulator's gap far too narrow, or closes it. In our test rev-vdW-DF2 gave NiCl₂ 1.0 eV, where HSE06 gave 4.2."]}, "notes": ["This functional's exchange is a GGA's, which makes a magnetic insulator's gap far too narrow, or closes it. In our test rev-vdW-DF2 gave NiCl₂ 1.0 eV, where HSE06 gave 4.2."], "values": {"volume_Å3_per_atom": 10.54, "density_g_per_cm3": 4.92, "formation_energy_eV_per_atom": -1.725, "band_gap_eV": 0.85, "least_direct_gap_eV": 0.9, "magnetic_order": "antiferromagnetic", "net_spin_moment_μB_per_formula_unit": 0.0, "largest_atomic_spin_moment_μB": 1.45}, "structure": {"cell": {"a": 5.872, "b": 11.398, "c": 8.186}, "sites": [["Ni", "4a", 0, 0, 0], ["Ni", "8e", 0.25, 0.13, 0.25], ["V", "8f", 0, 0.1251, 0.618], ["O", "8f", 0, 0.0001, 0.2459], ["O", "8f", 0, 0.247, 0.2328], ["O", "16g", 0.2388, 0.1185, 0.4964]], "relaxed_in": "rev-vdW-DF2", "starting_structure": "a measured one from the Crystallography Open Database", "before_relaxation": {"space_group": "Cmce", "cell": {"a": 5.933, "b": 11.385, "c": 8.239}, "sites": [["Ni", "4a", 0, 0, 0], ["Ni", "8e", 0.25, 0.131, 0.25], ["V", "8f", 0, 0.124, 0.62], ["O", "8f", 0, 0.001, 0.241], ["O", "8f", 0, 0.249, 0.233], ["O", "16g", 0.237, 0.121, 0.495]]}}, "measured": ["Measured at an unlisted temperature: a = 5.933 Å, b = 11.385 Å and c = 8.239 Å (Isasi, Journal of Alloys and Compounds 322, 89, 2001; COD 1526438). The relaxed volume is 1.6% smaller. In the measured cell, the relaxed fractional coordinates put every atom within 0.05 Å of its measured place."], "notes_on_the_results": {"notes": ["Relaxed Ni₃V₂O₈: space group Cmce, 26 atoms in the primitive cell, 10.54 Å³ per atom, 4.92 g/cm³", "Neighbours: Ni1 has 6 O (2 at 2.01 and 4 at 2.04 Å) [NiO₆ octahedron, angles 83 to 97°]. Ni2 has 6 O (2 at 1.99, 2 at 2.02 and 2 at 2.09 Å) [NiO₆ octahedron, angles 87 to 96°]. V has 4 O (2 at 1.72, 1 at 1.74 and 1 at 1.81 Å) [VO₄ tetrahedron]. O1 has 1 V at 1.81 Å and 3 Ni (1 at 2.01 and 2 at 2.09 Å). O2 has 1 V at 1.74 Å and 2 Ni at 1.99 Å. O3 has 1 V at 1.72 Å and 2 Ni at 2.02 and 2.04 Å. The shortest Ni–Ni distance is 2.92 Å, Ni–V 3.33 Å and V–V 3.44 Å.", "Formation energy: −1.725 eV per atom, from ferromagnetic fcc Ni (space group Fm-3m), bcc V (space group Im-3m) and O₂ molecules.", "Magnetism: undecided, since the lowest states are too close to rank with confidence. One has a net moment of 2.0 μB per formula unit, and the results here are for another, which is antiferromagnetic, with no net moment. Spins are opposed in half of the Ni1–Ni2 pairs at 2.92 Å and in all of the Ni2–Ni2 pairs at 2.94 Å. The moments within atomic spheres, whose radii are about 0.4 of each atom's shortest bond and so grow with it, are Ni1 ±1.45; Ni2 ±1.43; V ±0.04; O1 ±0.04; O3 ±0.08 and 0.00 μB.", "This is the lowest state found from 18 collinear starts. On the structure relaxed from parallel spins, rougher runs with fewer k-points give the states these energies in meV per Ni, by the share of pairs that are opposed: half of Ni1–Ni2 at 2.93 Å, all of Ni2–Ni2 at 2.94 Å, none at 4.92 Å, none of Ni1–Ni1 at 5.04 Å and all of Ni2–Ni2 at 5.07 Å, −9.5; this order (half of Ni1–Ni2 at 2.93 Å, all of Ni2–Ni2 at 2.94 Å, none at 4.92 Å, all of Ni1–Ni1 at 5.04 Å and all of Ni2–Ni2 at 5.07 Å), −9.4; half of Ni1–Ni2 at 2.93 Å, all of Ni2–Ni2 at 2.94 Å, none at 4.92 Å, all of Ni1–Ni1 at 5.04 Å and none of Ni2–Ni2 at 5.07 Å, −7.8; all of Ni1–Ni2 at 2.93 Å, none of Ni2–Ni2 at 2.94 Å, all at 4.92 Å, none of Ni1–Ni1 at 5.04 Å and none of Ni2–Ni2 at 5.07 Å, −4.6; parallel, 0. With each relaxed and with the full k-points, this state lies 10.2 meV per Ni below parallel spins. The order that is lowest in the list ends 0.1 meV per Ni above this one. The list leaves out further states, from −5.5 up.", "Band gap (rev-vdW-DF2): 0.85 eV, indirect, from the zone-boundary point k = (0, 1, 0) to the zone-boundary point k = (0, 0, 0.5). The least direct gap is 0.90 eV, at a point near k = (0, 0.48, 0.44). Here k is in the reciprocal axes of the conventional cell."]}, "run_times": {"this_calculation": ["The learned potential PET-OMat, first guess at the structure, which DFT may not use (26 atoms): 10 s on 4 vCPUs (AMD EPYC).", "VASP, rev-vdW-DF2 single point, 24 runs: from 93 s (26 atoms, 45 k-points, light settings) to 23 min (52 atoms, 24 k-points, spin-polarised, light settings) on 32 vCPUs, summing to 2.8 h.", "The learned potential PET-OMat, finite-difference Hessian to precondition DFT's relaxation, 3 runs (26 atoms): 13 to 17 s each on 4 vCPUs (AMD EPYC), summing to 43 s.", "VASP, rev-vdW-DF2 relaxation, 3 runs (26 atoms, 45 k-points, spin-polarised): from 13 min to 23 min (both of those: 4 steps) on 32 vCPUs, summing to 50 min.", "VASP, rev-vdW-DF2 single point with band energies (26 atoms, 90 k-points, bands at 358 k-points, spin-polarised): 1.9 h on 32 vCPUs (Intel Xeon).", "Together these used 178 vCPU-hours."]}}